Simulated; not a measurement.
{"step": "H2O* → OH* + H*", "covered_by": "O*, 9 in the cell, or 8.0 a nm²", "face": "Mo(110)", "about": "Part of a network of reactions for the thermal atomic layer deposition of Mo on itself. The slab was cut from the crystal at rev-vdW-DF2's lattice (a = 3.149 Å), and is 6.7 Å thick, with its lowest 50% of atoms held. In rev-vdW-DF2's tests of this slab with Cl, CO and an adatom, a finer k-mesh than the energies' moved an energy of adsorption by up to 0.03 eV (1.5%), a wider cell (where the site was the same) by 0.02 eV (0.8%), and more held layers by 0.02 eV (0.9%), where the percentages are of those energies' mean size. ", "method": "Plane-wave PAW DFT in our DFT code. rev-vdW-DF2 made the structures and vibrations, from starts that learned potentials proposed, and r²SCAN+rVV10, optB88-vdW and RPBE are single points on those structures. optB88-vdW is close kin to rev-vdW-DF2, so their agreement shows little. RPBE has no dispersion, so it binds large fragments too weakly, to the slab and to each other. A star marks what is adsorbed. Energies are electronic, with no zero-point energy unless they say so. PET-MAD ran with D3 dispersion. The slab is Mo64, with its lowest 32 atoms held, in a cell of 1.12 nm² by 22.5 Å, with a dipole correction. Its k-mesh is 2×2 shifted for structures and 3×3 for energies, which are extrapolated from a Gaussian smearing of 0.2 eV. Each energy had a search for lower electronic states. rev-vdW-DF2's also tested for a magnet, and the other methods have spin only where it found one. In a bond or a structure the slab's atoms are marked (s) and the layer's (l), and z is from the slab's highest atom under the layer alone. Atoms count as bonded within 1.22 times the sum of their covalent radii plus 0.1 Å, and hollows of different stacking aren't told apart. Wavenumbers are with the slab held still, so by the reduced mass the stretch of a bond to one of its atoms is too low, by up to about half where that atom is much the lighter. The layer is held still too, so the stretch of a heavy atom's bond to one of its light atoms can be several times too low. The layer's copies are spectators, and whatever the equation names is added to them. Every structure has that same count, which stay whole on the slab but are arranged anew, and its energy is taken against the layer alone, as its own search arranged it, which needn't be the lowest way. What is added can squeeze the spectators into the rest of a small cell, which can cost more than on a wide face at this coverage. Only a metal atom that is added, bare or in a complex, may bond to spectators, and not if one of its ligands is their like. Any other bond to one counts as another species, and so as another step. Whether such a layer would form, or last at a process's temperature, isn't tested here. Each reactant and product is at its lowest found, in a cell of its own with the whole layer.", "the_layer_alone_in_rev-vdW-DF2": {"copies_by_their_bonds": {"O to 3 Mo": 9}}, "search": "The learned potential PET-MAD began 18 scans and 40 guesses with the bonds half made, tried tops in 64 further arrangements of the spectators, and refined the lowest. DFT tried 3 of its lowest paths, and a lower one may exist. Moves between sites, of the spectators too, are taken to be faster than the step.", "known_errors": ["Against 15 barriers of small molecules on Ru, Rh, Ir and NiAl, derived from measurements (three are those of functionals that match molecular beams, one of them RPBE), the mean absolute error was 0.41 eV (46% of the mean size) in rev-vdW-DF2, 0.50 (55%) in r²SCAN+rVV10, 0.35 (39%) in optB88-vdW and 0.16 (18%) in RPBE. On average rev-vdW-DF2 put the 7 from the gas 0.56 eV (77%) too low, the 5 splittings on the surface 0.29 eV (31%) too low and the 3 recombinations 0.28 eV (22%) too high. In rev-vdW-DF2, 29 differences between them of over 0.2 eV (0.87 on average) were 58% off, and 86% had the right sign. So rev-vdW-DF2 missed our pass mark (0.2 eV and 25%, with differences under 50% off and 85% right in sign). RPBE met it. Trends between faces are barely tested. No measured case had a halogen, a precursor or a large ligand, or was on Mo or a silicide.", "That check is of clean faces. Among spectators only two values were checked, water's binding among O on Ru and CO's barrier to burning among O on Rh (with 0.44 of a layer, against the measured 0.5), and the mean absolute error was 0.18 eV (20% of the mean size) in rev-vdW-DF2, 0.33 (37%) in r²SCAN+rVV10, 0.18 (21%) in optB88-vdW and 0.27 (30%) in RPBE. These are too few for a pass.", "A lower arrangement may exist. A fragment that is no step's reactant has seldom had such a start.", "Of 161 random states and tops on covered faces, a search twice as long from another seed found one lower by over 0.1 eV for 29 (18%), by 1.12 eV at most, and only a higher one for 25. It found one for 1 of the 2 that had none.", "In 14 random cases with no spin in the narrower cells, VASP's r²SCAN+rVV10 gave the saddles' heights over their two ends within 0.008 eV of this program's on average (1.0% of their mean size), and 0.04 eV at worst."], "outcome": "The top is a saddle that was converged on DFT's forces, with a negative curvature along its mode. DFT relaxations from its two sides gave the structures before and after it. Those could stop at 0.05 eV/Å, so either may be a shelf and no true minimum.", "top_above_the_reactants_eV": {"covered": {"rev-vdW-DF2": 0.76, "r²SCAN+rVV10": 0.78, "optB88-vdW": 0.84, "RPBE": 0.92, "range": "0.16 eV, 19% of their mean size (0.08 eV without RPBE)"}, "clean": {"rev-vdW-DF2": 0.37, "r²SCAN+rVV10": 0.37, "optB88-vdW": 0.4, "RPBE": 0.54}}, "top_above_the_free_molecule_eV": {"covered": {"rev-vdW-DF2": -0.03, "r²SCAN+rVV10": -0.13, "optB88-vdW": 0.03, "RPBE": 0.64, "range": "0.77 eV, 371% of their mean size (0.16 eV without RPBE)", "signs": "differ, but only by RPBE's"}, "clean": {"rev-vdW-DF2": -0.31, "r²SCAN+rVV10": -0.43, "optB88-vdW": -0.28, "RPBE": 0.25}}, "top_above_the_products_eV": {"covered": {"rev-vdW-DF2": 1.61, "r²SCAN+rVV10": 1.74, "optB88-vdW": 1.66, "RPBE": 1.52, "range": "0.22 eV, 13% of their mean size (0.13 eV without RPBE)"}, "clean": {"rev-vdW-DF2": 1.81, "r²SCAN+rVV10": 1.95, "optB88-vdW": 1.86, "RPBE": 1.71}}, "reaction_energy_eV": {"covered": {"rev-vdW-DF2": -0.85, "r²SCAN+rVV10": -0.96, "optB88-vdW": -0.82, "RPBE": -0.6, "range": "0.36 eV, 45% of their mean size (0.14 eV without RPBE)", "signs": "agree"}, "clean": {"rev-vdW-DF2": -1.43, "r²SCAN+rVV10": -1.58, "optB88-vdW": -1.45, "RPBE": -1.17}}, "rise_of_the_top_from_the_clean_face_eV": {"rev-vdW-DF2": 0.28, "r²SCAN+rVV10": 0.3, "optB88-vdW": 0.31, "RPBE": 0.39, "range": "0.11 eV, 34% of their mean size (0.03 eV without RPBE)", "signs": "agree"}, "rates": {"about": "By transition-state theory, at kT/h over the highest in free energy of the top and the two sides, with no tunnelling, diffusion or count of equivalent paths. Where two fragments meet, a constant is per site, and is to be multiplied by both coverages. The adsorbate's atoms vibrate harmonically on a rigid slab, with imaginary modes and those under 50 cm⁻¹ raised to that, which understates the entropy of what is loosely bound. They leave out the layer's own vibrations and the entropy of its arrangements.", "°C": [200, 300, 400], "forward": {"rev-vdW-DF2_zero_point_change_to_the_top_eV": -0.2, "rev-vdW-DF2_prefactor_over_the_top_at_300_°C_per_s": "7.1e+12", "log10_rate_constant_per_s": {"rev-vdW-DF2": [6.9, 8.0, 8.8], "r²SCAN+rVV10": [6.6, 7.7, 8.6], "optB88-vdW": [6.0, 7.2, 8.1], "RPBE": [5.2, 6.6, 7.5], "range": [1.7, 1.4, 1.3], "range_without_RPBE": [0.9, 0.8, 0.7]}}, "backward": {"rev-vdW-DF2_zero_point_change_to_the_top_eV": -0.06, "rev-vdW-DF2_prefactor_over_the_top_at_300_°C_per_s": "2.0e+13", "log10_rate_constant_per_s": {"rev-vdW-DF2": [-3.2, -0.3, 1.8], "r²SCAN+rVV10": [-4.7, -1.5, 0.8], "optB88-vdW": [-3.8, -0.7, 1.4], "RPBE": [-2.3, 0.5, 2.4], "range": [2.4, 2.0, 1.6], "range_without_RPBE": [1.5, 1.2, 1.0]}}, "from_the_gas": {"about": "Of an ideal gas that is trapped at every collision, and then either leaves or takes this step, on 15 sites a nm². It assumes a free way to where the path begins, which may be a ready hole in the layer, so the real chance may be orders of magnitude lower.", "collisions_per_site_and_s_at_10_Pa": [19000.0, 17000.0, 16000.0], "log10_chance_per_collision_if_the_way_in_is_free": {"rev-vdW-DF2": [-1.8, -1.9, -2.0], "r²SCAN+rVV10": [-0.8, -1.1, -1.3], "optB88-vdW": [-2.3, -2.4, -2.4], "RPBE": [-8.9, -7.9, -7.1], "range": [8.1, 6.8, 5.8], "range_without_RPBE": [1.5, 1.3, 1.1]}}}, "in_rev-vdW-DF2": {"apart": {"H2O*": "O to 1 Mo", "H*": "H to 3 Mo", "OH*": "O to 3 Mo"}, "along_the_path": {"before": {"eV_against_the_top_on_the_structures_mesh": -0.45, "parting_O1–H2_Å": 0.98, "bonded": "O to 1 Mo"}, "top": {"eV_against_the_top_on_the_structures_mesh": 0.0, "parting_O1–H2_Å": 1.22, "bonded": "O to 2 Mo; H to 1 Mo"}, "after": {"eV_against_the_top_on_the_structures_mesh": -1.51, "parting_O1–H2_Å": 2.75, "bonded": "O to 3 Mo; H to 3 Mo"}}, "at_the_top": {"bonds_to_the_slab_Å": {"O1–Mo(s)": [2.21, 2.46], "H2–Mo(s)": [2.06]}, "own_bonds_Å": {"O1–H2": 1.22, "O1–H3": 0.99}, "bader_charge_e": -0.33, "bader_charges_e": {"O1": -1.1, "H2": 0.18, "H3": 0.59}, "work_function_eV": {"the_layer_alone": 5.43, "with_it": 5.2}, "wavenumbers_cm-1": "1233i 132 242 374 549 577 982 1212 3461", "to_the_nearest_spectators_Å": ["O1–O(l) 2.60", "O1–O(l) 2.97", "H2–O(l) 3.04"], "structure_Å": "O1 0.00 0.00 1.65; H2 -0.95 0.69 1.30; H3 -0.17 -0.68 2.34; Mo(s) -1.55 -0.65 -0.14; Mo(s) 1.26 -0.61 -0.06; O(l) 0.96 -2.33 1.02; O(l) -1.76 -2.32 1.04; O(l) -2.00 3.53 0.97"}}, "doubts": ["The barrier to getting through the layer from the gas has no estimate here, and may be what limits this step."], "run_times": ["a search for a fragment's layers with the learned potential PET-MAD (89 atoms): 1,288 s on 16 vCPUs (AMD EPYC).", "anneals by molecular dynamics, and relaxations with a learned potential, and not DFT (73 atoms): 126 s on one shared H100.", "relaxations with a learned potential, and not DFT (73 atoms): 1 s on one shared H100.", "rev-vdW-DF2 relaxation of a slab in our DFT code, 4 runs (73 atoms): 36 to 61 s each on 16 vCPUs (AMD EPYC).", "rev-vdW-DF2 single point on a slab in our DFT code, with a search for lower electronic states, 3 runs (73 to 76 atoms): 18 to 283 s each on 16 vCPUs (AMD EPYC).", "a search for a fragment's poses with the learned potential PET-MAD (67 atoms): 46 s on 16 vCPUs (AMD EPYC).", "a search for a step's saddles with the learned potential PET-MAD, 2 runs (67 to 76 atoms): 572 to 639 s each on 16 vCPUs (AMD EPYC).", "a search for a fragment's poses among spectators with the learned potential PET-MAD (76 atoms): 132 s on 16 vCPUs (AMD EPYC).", "rev-vdW-DF2 search for a saddle and its ends in our DFT code, with the learned potential PET-MAD choosing the steps (76 atoms): 626 s on 16 vCPUs (AMD EPYC).", "r²SCAN+rVV10 single point on a slab in our DFT code, with a search for lower electronic states, 2 runs (73 to 76 atoms): 95 to 144 s each on 16 vCPUs (AMD EPYC).", "optB88-vdW single point on a slab in our DFT code, with a search for lower electronic states, 2 runs (73 to 76 atoms): 36 to 39 s each on 16 vCPUs (AMD EPYC).", "RPBE single point on a slab in our DFT code, with a search for lower electronic states, 2 runs (73 to 76 atoms): 32 to 35 s each on 16 vCPUs (AMD EPYC).", "rev-vdW-DF2 force constants of an adsorbate by finite differences in our DFT code (76 atoms): 193 s on 16 vCPUs (AMD EPYC)."]}